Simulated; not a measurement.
{"reaction": "[VOF₃(H₂O)₂] + e⁻ ⇌ [VOF₃(H₂O)]⁻ + H₂O", "what": "Reduction of V(V) with 3 × fluoride, at a net charge of 0, to V(IV), with no proton", "ligand": {"name": "fluoride", "as_a_neutral_molecule": "HF", "SMILES_without_its_movable_protons,_and_with_its_donors_numbered": "[F-:1]"}, "about": "An equilibrium in water at 25 °C and infinite dilution, of the sort that decides what wet etches, cleans and polishes dissolve and keep in solution. A complex here has one central atom, and is given in its lowest form found, with whatever number of bound waters that has. Ions and ligands are crossed to fill series, so many of these species would really precipitate, polymerise or react further, or form too slowly to be seen, and none of that is considered.", "series": ["Reduction of M(V) with 3 × fluoride, at a net charge of 0, to M(IV), with no proton", "Reduction of V(V) with 3 × L, at a net charge of 0, to V(IV), with no proton", "Reduction of V(V) with n × fluoride, at a net charge of 0, to V(IV), with no proton", "Reduction of V(V) with 3 × fluoride, at a net charge of q, to V(IV), with no proton"], "method": {"solvent": "There are two models of the water, both inside a continuum. The fuller one gives each solute 12 explicit outer waters, beyond any that are bound to its centre. The other has no outer waters. The continuum has no hydrogen bonds, and hydrates small or highly charged ions too weakly, so without outer waters a reaction that neutralises charge is often too favourable by many powers of ten.", "structures": "The learned potential OrbMol-v2, with a cheap continuum and corrections from DFT, searched the number of bound waters, the donors, the protons' places, the shape and the conformation. The lowest forms were then relaxed in B3LYP-D4 by PySCF, in C-PCM water with SMD's radii, with def2-SVP on H to F, def2-TZVP on heavier atoms (less the main groups' f functions), and diffuse functions on N, chalcogens and halogens. They were ranked by their free energy in ωB97M-V, the main method, less 8 kJ/mol for each bound water, which is our estimate of its gain from outer waters. The lowest was given outer waters, as were any close second and any likely form with one or two more bound waters, which may last only among outer ones. The lowest of those was then taken, by that method and the potential's vibrations, or by DFT's own where those were in doubt. It's used in every method. The model with no outer waters uses the form from which that cluster was begun, which needn't be its own lowest. Except under its clusters, a species is described below as it is with no outer waters.", "outer_waters": "The learned potential searched about 250 arrangements of the outer waters on that form, and B3LYP-D4 relaxed the whole of the likeliest cluster in which the solute keeps its protons and ligands. Its vibrations are from one-sided differences of DFT's forces, less the potential's estimate of their anharmonic error. A solute X has the chemical potential of X(H₂O)₁₂, less that of (H₂O)₁₂ at a twelfth of the liquid's concentration. One minimum so stands for the liquid's many arrangements. Bound waters may come off as it relaxes, which leaves more than 12 outer ones, and those further ones are subtracted at water's own chemical potential. The solute's conformation isn't searched again among the waters, so it may keep an inner hydrogen bond that they would really open. A free ligand, or an ion with only water's ligands, usually has the mean of two or three independent searches. Any CCSD(T) value with outer waters is ωB97M-V's, plus what CCSD(T) changes in the reaction without them, in which each proton is for this counted as H₃O⁺ less H₂O. There is none if a species has another form among the waters.", "free_energies": "All methods share the terms for nuclear motion: a rigid rotor with B3LYP-D4's unscaled harmonic vibrations, from differences of its forces, with Grimme's free-rotor entropy for modes under about 100 cm⁻¹. Small imaginary wavenumbers, which waters' nearly free turns often give, count as real. The terms include the spin's multiplicity and the symmetry number, which for a complex and its clusters is that of its donors on the nearest ideal polyhedron, halved if it's chiral and its ligand isn't. A linear complex has the whole molecule's, if that is larger. Other forms, conformers and orbital degeneracy aren't counted. Solutes are at 1 mol/L, and water is the pure liquid.", "stand_ins": "So it searched again, with a closed-shell element standing in for the centre, for the outer waters of [VOF₃(H₂O)₂], and for the forms and outer waters of [VOF₃(H₂O)]⁻. DFT relaxed both results with the real element, and the second was taken if it was clearly lower or a new form.", "energies": "Final energies are single points by PySCF, in the def2-TZVPD basis with density fitting, in SMD's continuum of water at 25 °C, with SMD18's radii for Br and I and at least 2 Å for each metal. Elements past Kr have def2's scalar-relativistic core potentials, and there is no other relativity, no spin–orbit coupling and no counterpoise correction. The second continuum is C-PCM, with 1.2 times the van der Waals radii (1.32 Å for H, and at least 2.4 Å for metals) and no surface tensions. The values in a vacuum are on the same structures. There most ions with two or more negative charges don't bind their last electrons, which only the basis holds in. Open shells are unrestricted. Several fillings of the centre's open shell were tried where its levels lie close.", "water": "With outer waters, a water molecule's chemical potential is the step from (H₂O)₁₂ to (H₂O)₁₃, by the means of about 16 searches of each. Without them, it's that of one molecule in the continuum, at 55.34 mol/L.", "protons": "With outer waters, the proton's chemical potential is calculated, as the step from (H₂O)₁₂ to H⁺(H₂O)₁₂. Without them it isn't calculated: its hydration free energy is −1112.5 kJ/mol, which Tissandier and colleagues derived from measurements (as given by Kelly, Cramer and Truhlar, J. Phys. Chem. B 111, 408).", "electrons": "The electron is at the standard hydrogen electrode, with H₂ gas at 1 bar calculated in the same method.", "properties": "Charges, spins and Wiberg's bond orders are of ωB97M-V's orbitals in SMD, in intrinsic atomic orbitals that are built on the free atoms' Hartree–Fock orbitals. The frontier levels are that calculation's too, where the lowest empty one is often a diffuse state, and the dipole is about the centre of mass.", "tests": "Of 464 species that were searched again with twice the starts, 13 came out over 14 kJ/mol lower with outer waters, which is 2.5 powers of ten in a constant, and 13 as much higher. The largest fall was 25 kJ/mol. Of 925 searches of outer waters on ions that had several, 1 ended over 25 kJ/mol above their middle one, or the lower of two. Such a stray is left out, but wouldn't be noticed in a complex with a ligand, which nearly always has only one. In 189 reactions with no outer waters, ωB97M-V/def2-QZVPPD was 2.9 kJ/mol from the main method on average (4.2% of their free energies' mean size). In 189 reactions with no outer waters, ωB97M-V by Psi4 was 0.9 kJ/mol from the main method on average (1.3% of their free energies' mean size).", "runs": "The runs below include those on rival forms, whose warnings needn't apply to the forms that are used."}, "results": [{"model": "with 12 outer waters", "equation": "[VOF₃(H₂O)₂] + e⁻ ⇌ [VOF₃(H₂O)]⁻ + H₂O", "known_error": "Against 76 potentials that were measured, or follow from measured constants, ωB97M-V's values with 12 outer waters were 0.20 V off on average (34% of their mean size), with a mean error of +0.12. The other methods' average misses were: PBE0-D3(BJ) 0.19, r²SCAN-D4 0.31, CCSD(T) 0.08 (on 12). Between like-charged cases that differ only in the ion or the ligand, the 104 changes were off by 35% of their measured mean size, and 96% of the 83 of 0.2 V or more had the right sign. Within one oxidation state, the 46 changes were off by 14% of their measured mean size, and 100% of the 35 of 0.2 V or more had the right sign. The check of ωB97M-V, whose marks were 0.3 V, 50% and 85%, was passed. For the 5 with this case's charges, the mean error was +0.05, with a standard deviation of 0.33. Too few have this ion or this ligand to give an error for those.", "scatter": "Independent searches of one solute's outer waters scatter by about 6 kJ/mol, which here is a standard deviation of about 0.08 in the value.", "standard potential against the hydrogen electrode, in V": {"ωB97M-V": 1.26, "PBE0-D3(BJ)": 1.21, "r²SCAN-D4": 0.57}, "agreement": "The 3 methods agree in sign, and span 0.69, or 55% of ωB97M-V's value. They share the structures and the model of the water, whose errors aren't in that spread."}, {"model": "with no outer waters", "equation": "[VOF₃(H₂O)₂] + e⁻ ⇌ [VOF₃(H₂O)]⁻ + H₂O", "known_error": "Against 76 potentials that were measured, or follow from measured constants, ωB97M-V's values with no outer waters were 0.47 V off on average (83% of their mean size), with a mean error of +0.43. The other methods' average misses were: PBE0-D3(BJ) 0.36, r²SCAN-D4 0.27, LC-ωPBE-D3(BJ) 0.44, CCSD(T) 0.29 (on 12). Between like-charged cases that differ only in the ion or the ligand, the 104 changes were off by 29% of their measured mean size, and 99% of the 83 of 0.2 V or more had the right sign. Within one oxidation state, the 46 changes were off by 18% of their measured mean size, and 100% of the 35 of 0.2 V or more had the right sign. The check of ωB97M-V, whose marks were 0.3 V, 50% and 85%, was missed. For the 5 with this case's charges, the mean error was +0.32, with a standard deviation of 0.23. Too few have this ion or this ligand to give an error for those.", "standard potential against the hydrogen electrode, in V": {"ωB97M-V": 1.29, "PBE0-D3(BJ)": 1.02, "r²SCAN-D4": 0.4, "LC-ωPBE-D3(BJ)": 1.15}, "agreement": "The 4 methods agree in sign, and span 0.89, or 69% of ωB97M-V's value. They share the structures and the model of the water, whose errors aren't in that spread.", "in_another_continuum": {"ωB97M-V in C-PCM": 1.24}}], "free_energy's_parts_kJ_per_mol, with H₂ as the reductant": {"ωB97M-V energy in a vacuum": 1281.0, "ωB97M-V SMD solvation": -239.1, "the protons' cited hydration": -1112.5, "B3LYP-D4 nuclear motion, with spin and symmetry": -53.8, "total with no outer waters": -124.4, "ωB97M-V change to the model with outer waters": 3.1, "total with 12 outer waters": -121.3}, "species": [{"species": "[VOF₃(H₂O)₂]", "spin": "singlet", "coordination_number": 6, "shape": "distorted octahedral", "opposite_each_other": ["F and F", "F and H₂O", "H₂O and O"], "bonds_to_the_centre": [{"donor": "F", "B3LYP-D4_lengths_Å": [1.771, 1.792, 1.792], "ωB97M-V_bond_orders": [0.75, 0.7, 0.7]}, {"donor": "O", "B3LYP-D4_lengths_Å": [1.565], "ωB97M-V_bond_orders": [2.14]}, {"donor": "H₂O", "B3LYP-D4_lengths_Å": [2.13, 2.369], "ωB97M-V_bond_orders": [0.29, 0.14]}], "ωB97M-V_charges_e": {"V": 1.61, "F, on average": -0.5, "O": -0.37, "H₂O, on average": 0.14}, "most_positive_proton": {"on": "O", "ωB97M-V_charge_e": 0.443, "B3LYP-D4_bond_length_Å": 0.973}, "ωB97M-V_levels_eV": {"highest filled": -12.061, "lowest empty": -1.413}, "ωB97M-V_dipole_D": 10.45, "ωB97M-V_SMD_solvation_energy_kJ_per_mol": -100.3, "B3LYP-D4_zero_point_energy_kJ_per_mol": 156.2, "symmetry_number": 1, "searched": {"relaxations by the learned potential": 352, "constitutions ranked by DFT": 11, "forms that DFT began to relax": 9}, "other_forms": [{"form": "[VOF₃(H₂O)]", "spin": "singlet", "shape": "square pyramidal", "donors": {"F": 3, "H₂O": 1, "O": 1}, "free_energy_above_it_with_no_outer_waters_kJ_per_mol": {"ωB97M-V": 1.8, "PBE0-D3(BJ)": -3.0, "r²SCAN-D4": 4.8, "LC-ωPBE-D3(BJ)": -3.5}}], "B3LYP-D4_harmonic_wavenumbers_cm⁻¹": "91 114 134 151 158 193 217 236 259 287 317 327 339 374 498 516 586 622 641 702 1071 1580 1582 3728 3761 3801 3838", "B3LYP-D4_atoms_Å": "V 0.000 0.000 0.000; F 0.430 -1.739 -0.012; F -1.707 -0.246 -0.399; F -0.241 1.568 0.832; O 0.591 0.470 -1.370; O -0.701 -0.691 2.154; O 1.871 0.115 1.012; H -0.280 -1.501 2.485; H -0.573 -0.033 2.856; H 2.180 -0.730 1.383; H 1.904 0.759 1.740", "its_clusters_with_outer_waters": [{"hydrogen_bonds_given_to_the_outer_waters": 4, "hydrogen_bonds_taken_from_them": 4, "ωB97M-V_charge_on_them_e": 0.24, "B3LYP-D4_bonds_to_the_centre_Å": {"F": [1.795, 1.817, 1.824], "O": [1.568], "H₂O": [2.01, 2.306]}, "ωB97M-V_chemical_potential_less_that_with_no_outer_waters_kJ_per_mol": -1.8}], "the_first_cluster's_B3LYP-D4_atoms_Å": "V 0.000 0.000 0.000; F -0.777 -1.644 -0.144; F -1.358 0.724 -0.924; F 0.426 1.618 0.709; O 1.103 -0.127 -1.107; O -1.480 0.116 1.765; O 1.190 -0.819 1.398; H -1.879 -0.765 1.961; H -1.164 0.483 2.632; H 1.783 -1.582 1.073; H 0.833 -1.081 2.306; O -0.538 1.032 4.130; H -1.134 1.465 4.784; H 0.184 1.670 3.906; O 3.105 -1.523 4.580; H 3.252 -1.545 5.538; H 2.122 -1.557 4.446; O -1.473 -3.280 4.092; H -1.970 -3.053 3.270; H -1.199 -4.203 3.979; O -5.048 -1.278 1.098; H -5.740 -1.344 1.773; H -4.747 -0.335 1.125; O -3.934 1.242 1.111; H -3.020 0.950 1.341; H -4.216 1.793 1.857; O 2.753 -2.712 0.607; H 2.255 -3.504 0.354; H 3.297 -2.978 1.397; O 0.514 -1.437 3.853; H -0.173 -2.142 3.972; H 0.093 -0.586 4.127; O 1.487 2.586 3.143; H 2.231 1.936 3.127; H 1.105 2.495 2.251; O 4.241 -3.259 2.802; H 3.856 -2.692 3.516; H 4.151 -4.168 3.124; O 3.371 0.587 2.759; H 3.395 -0.063 3.494; H 2.744 0.183 2.129; O -2.661 -2.377 1.813; H -3.571 -2.073 1.559; H -2.170 -2.487 0.980; O -2.231 2.216 5.957; H -3.089 2.453 5.570; H -2.452 1.625 6.694"}, {"species": "[VOF₃(H₂O)]⁻", "spin": "doublet", "spins_tried": ["doublet"], "ωB97M-V_⟨S²⟩": 0.76, "coordination_number": 5, "shape": "distorted trigonal bipyramidal", "opposite_each_other": ["F and H₂O"], "bonds_to_the_centre": [{"donor": "F", "B3LYP-D4_lengths_Å": [1.872, 1.872, 1.881], "ωB97M-V_bond_orders": [0.52, 0.52, 0.52]}, {"donor": "O", "B3LYP-D4_lengths_Å": [1.604], "ωB97M-V_bond_orders": [1.91]}, {"donor": "H₂O", "B3LYP-D4_lengths_Å": [2.119], "ωB97M-V_bond_orders": [0.28]}], "ωB97M-V_charges_e": {"V": 1.51, "F, on average": -0.67, "O": -0.67, "H₂O": 0.16}, "ωB97M-V_spin_on_the_centre": 1.05, "most_positive_proton": {"on": "O", "ωB97M-V_charge_e": 0.436, "B3LYP-D4_bond_length_Å": 0.972}, "ωB97M-V_levels_eV": {"highest filled": -9.103, "lowest empty": 0.794}, "ωB97M-V_dipole_D": 9.08, "ωB97M-V_SMD_solvation_energy_kJ_per_mol": -308.6, "B3LYP-D4_zero_point_energy_kJ_per_mol": 87.5, "symmetry_number": 1, "searched": {"relaxations by the learned potential": 352, "constitutions ranked by DFT": 13, "forms that DFT began to relax": 18}, "other_forms": [{"form": "[VOF₃(H₂O)₂]⁻", "spin": "doublet", "shape": "octahedral", "donors": {"F": 3, "H₂O": 2, "O": 1}, "free_energy_above_it_with_no_outer_waters_kJ_per_mol": {"ωB97M-V": 11.8, "PBE0-D3(BJ)": 17.9, "r²SCAN-D4": 11.8, "LC-ωPBE-D3(BJ)": 16.9}}], "B3LYP-D4_harmonic_wavenumbers_cm⁻¹": "69 141 178 197 223 232 268 282 326 397 492 539 545 623 1006 1560 3740 3818", "B3LYP-D4_atoms_Å": "V 0.000 0.000 0.000; F 1.711 -0.151 -0.765; F -0.195 -1.853 -0.182; F -0.326 1.459 -1.127; O 0.286 0.445 1.514; O -2.117 -0.078 0.037; H -2.506 -0.954 -0.122; H -2.571 0.543 -0.557", "forms_compared_with_outer_waters": {"about": "Each is from its own search, and as DFT left it. Their free energies are by ωB97M-V and the learned potential's vibrations, and are unsure by about 10 kJ/mol. ", "forms": [{"form": "[VOF₃(H₂O)]⁻", "spin": "doublet", "shape": "square pyramidal", "donors": {"F": 3, "O": 1, "H₂O": 1}, "free_energy_kJ_per_mol": 0}, {"form": "[VOF₃(H₂O)₂]⁻", "spin": "doublet", "shape": "octahedral", "donors": {"F": 3, "H₂O": 2, "O": 1}, "free_energy_kJ_per_mol": 12}]}, "its_clusters_with_outer_waters": [{"hydrogen_bonds_given_to_the_outer_waters": 2, "hydrogen_bonds_taken_from_them": 6, "ωB97M-V_charge_on_them_e": -0.14, "B3LYP-D4_bonds_to_the_centre_Å": {"F": [1.873, 1.895, 1.895], "O": [1.607], "H₂O": [2.036]}, "ωB97M-V_chemical_potential_less_that_with_no_outer_waters_kJ_per_mol": -14.9}], "the_first_cluster's_B3LYP-D4_atoms_Å": "V 0.000 0.000 0.000; F 1.822 -0.360 -0.380; F -0.228 -1.854 0.129; F 0.122 1.319 -1.355; O 0.011 0.685 1.454; O -1.976 0.034 -0.489; H -2.633 -0.456 0.086; H -2.359 0.936 -0.635; O 2.342 2.179 2.218; H 2.832 2.052 1.372; H 1.534 1.645 2.089; O -3.854 0.484 3.207; H -4.709 0.889 3.416; H -3.298 1.221 2.847; O 1.423 4.665 1.384; H 1.728 3.817 1.785; H 0.493 4.775 1.683; O -2.216 2.342 2.025; H -1.409 1.797 1.906; H -2.604 2.381 1.121; O -3.057 2.526 -0.641; H -3.999 2.700 -0.788; H -2.578 3.394 -0.773; O -2.071 -3.338 1.491; H -2.792 -2.677 1.422; H -1.337 -2.890 1.022; O 3.427 1.791 -0.338; H 2.852 0.999 -0.453; H 2.976 2.495 -0.831; O 0.955 3.911 -1.229; H 1.178 4.144 -0.294; H 0.712 2.963 -1.213; O -1.296 4.919 1.960; H -1.675 5.486 2.648; H -1.657 4.011 2.118; O -1.663 4.806 -0.828; H -0.747 4.534 -1.076; H -1.590 5.009 0.131; O -1.729 1.913 -3.300; H -2.433 2.147 -2.671; H -0.998 1.658 -2.702; O -3.784 -1.163 1.069; H -3.902 -0.575 1.864; H -4.659 -1.238 0.659"}], "run_times": ["a search by a learned potential (OrbMol-v2, with a cheap continuum), with single points by B3LYP-D4 in C-PCM water in PySCF, 2 runs (3 to 11 atoms): 18 to 104 s each on 8 vCPUs (AMD EPYC).", "relaxation of the likeliest forms by B3LYP-D4 in C-PCM water, in PySCF, 3 runs (11 atoms): 190 to 440 s each on 8 vCPUs (AMD EPYC, Intel Xeon).", "a search by a learned potential (OrbMol-v2, with a cheap continuum), with single points and forces by B3LYP-D4 in C-PCM water in PySCF, 2 runs (11 to 14 atoms): 176 to 201 s each on 8 vCPUs (AMD EPYC).", "relaxation of the likeliest forms by B3LYP-D4 in C-PCM water, in PySCF (3 atoms): 17 s on 4 vCPUs (AMD EPYC).", "vibrations by B3LYP-D4 in C-PCM water, in PySCF, 5 runs (2 to 11 atoms): 5 to 262 s each on 4 vCPUs (AMD EPYC, Intel Xeon).", "def2-TZVPD single points in PySCF, in four functionals in SMD water, and in ωB97M-V also in C-PCM and a vacuum, 14 runs (2 to 11 atoms): 5 to 446 s each on 4 vCPUs (AMD EPYC, Intel Xeon).", "a search for forms with more bound waters by a learned potential (OrbMol-v2, with a cheap continuum), with single points by B3LYP-D4 in C-PCM water in PySCF (14 atoms): 33 s on 8 vCPUs (AMD EPYC).", "a search of outer waters by a learned potential (OrbMol-v2, with a cheap continuum), 3 runs (44 to 47 atoms): 479 to 928 s each on 32 vCPUs (AMD EPYC, Intel Xeon).", "relaxation with outer waters by B3LYP-D4 in C-PCM water, in PySCF, 6 runs (44 to 47 atoms): 736 to 1,552 s each on 16 vCPUs (AMD EPYC, Intel Xeon).", "a search of outer waters by a learned potential (OrbMol-v2, with a cheap continuum), with a closed-shell stand-in for the centre, 3 runs (44 to 47 atoms): 927 to 1,160 s each on 32 vCPUs (AMD EPYC, Intel Xeon).", "vibrations with outer waters by B3LYP-D4 in C-PCM water, in PySCF, 4 runs (44 to 47 atoms): 1,254 to 2,147 s each on 32 vCPUs (AMD EPYC, Intel Xeon).", "def2-TZVPD single points in PySCF, in three functionals in SMD water, 3 runs (44 to 47 atoms): 1,107 to 1,198 s each on 16 vCPUs (AMD EPYC).", "a search by a learned potential (OrbMol-v2, with a cheap continuum and a closed-shell stand-in for the centre), with single points and forces by B3LYP-D4 in C-PCM water in PySCF (11 atoms): 143 s on 8 vCPUs (AMD EPYC).", "vibrations by B3LYP-D4 in C-PCM water, in PySCF (11 atoms): 174 s on 16 vCPUs (Intel Xeon).", "relaxation by B3LYP-D4 in C-PCM water, in PySCF (2 atoms): 17 s on 4 vCPUs (AMD EPYC)."]}